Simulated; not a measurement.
{"formula": "NdGaO3", "space_group": "Pnma", "property": "vacancy", "of": {"defect": "Ga vacancy", "charge": 0}, "method": {"name": "r²SCAN supercell, relaxed in a fixed cell", "program": "our DFT code", "known_error": "In 25 pure metals the vacancy's energy was 0.3 eV from the measured one on average and up to 1.1 eV off, and five vacancies other than O's in compounds with a gap were 0.2 to 1.1 eV too low; no alloy or metallic compound was checked, and of magnetic compounds only two oxides, whose O vacancies were 0.3 and 0.9 eV too high."}, "notes": ["It is in a supercell of 80 atoms that repeats every 10.9 Å.", "The 4f electrons of Nd are held in the core, so a vacancy's electrons or holes can't change their number here. If they do in the real crystal, the vacancy takes less energy.", "In the compound the chemical potential of Ga is at most its element's, and wherever it is lower, the vacancy costs less by as much.", "Only the neutral defect was calculated, though in a crystal with a gap a charged one may cost less.", "The remaining notes are on the crystal's structure and ground state.", "Nd is calculated as trivalent, with its 4f electrons held in the core, so their moment and levels are left out. Its PAW file is pslibrary's, regenerated with an added f projector that was set by agreement with VASP.", "The gap in r²SCAN is usually too narrow, but the 4f levels that are left out, above all Pr's and Tb's, can really lie inside a wide gap, and make the real one narrower still."], "caution": "Some of these results are doubtful; see the notes after them.", "structure": {"cell": {"a": 5.516, "b": 7.721, "c": 5.433}, "sites": [["Nd", "4c", 0.0445, 0.25, 0.4893], ["Ga", "4a", 0, 0, 0], ["O", "4c", 0.4823, 0.25, 0.5802], ["O", "8d", 0.2117, 0.543, 0.7126]], "relaxed_in": "r²SCAN", "starting_structure": "a measured one from the Crystallography Open Database"}, "values": {"formation_energy_with_its_atom_put_in_its_element_eV": 9.33, "the_same_with_no_atom_moved_eV": 10.63, "element_as": "α-Ga (space group Cmce)", "change_of_net_moment_without_4f_moments_muB": 1.0}, "ground_state": {"method": "r²SCAN", "program": "our DFT code", "energy_above_hull_meV_per_atom": 0, "magnetic_order_without_4f_moments": "none"}, "notes_on_the_results": {"notes": ["Relaxing moves the nearest atoms: 6 O by between 0.58 Å inwards and 0.18 Å outwards. That counts only the distance from the site, and the whole move is up to 1.35 Å. The distances that shorten by 0.4 Å or more, to under 3.6 Å, are 1 Nd–O from 3.14 to 2.56 Å, 1 O–O from 2.83 to 1.39 Å, 1 Nd–O from 4.68 to 3.35 Å, 1 Nd–O from 4.46 to 3.51 Å, 1 Ga–O from 4.13 to 3.08 Å, 1 O–O from 2.82 to 2.30 Å and 3 more, which may include new bonds.", "The crystal's gap in r²SCAN is 4.57 eV, and the vacancy leaves 1.0 empty states in it, about 1.0 eV above the valence band. Further empty levels lie down to about 0.2 eV under the conduction band, and its filled levels lie up to about 0.2 eV above the valence band.", "Many real oxides, nitrides and halides trap a hole on one or two anions beside a cation's vacancy, and a functional without exact exchange tends to spread it. So such a vacancy's empty levels may lie much deeper in the gap, and nothing here shows that it is a shallow acceptor.", "A learned potential (PET-OMat) gave DFT its first guess. It also pushed the atoms around this vacancy to look for other minima, and the lowest that it reached in that way led DFT to the form that counts. Such a search can miss a still lower one. Seven further starting structures for DFT had a new bond between two of the vacancy's anions, or one anion moved into the empty site. Those gave no clearly lower form. Also relaxed: the same site from a starting structure with bonded anions, 0.08 eV higher (its largest move is O's 0.99 Å and its shortest new contact is O–O at 1.34 Å); the same site from a starting structure with bonded anions, 0.11 eV higher (its largest move is O's 1.10 Å and its shortest new contact is O–O at 1.34 Å); the same site from its first guess, 0.43 eV higher (its largest move is Nd's 0.16 Å).", "The remaining notes are on the crystal's structure and ground state.", "Learned potentials relaxed some other structures of this formula and put them higher, and DFT didn't calculate them, so one may still be lower."]}, "run_times": {"this_property": ["The learned potential PET-OMat, relaxations of a supercell with a vacancy (79 atoms, 1 defect position): 58 s on 16 vCPUs (Intel Xeon).", "Our DFT code, r²SCAN relaxation in a fixed cell, 19 runs (8 k-points): from 21 s (79 atoms, 5 steps) to 2.4 min (79 atoms, spin-polarised, 11 steps) on 16 vCPUs, summing to 21 min.", "Our DFT code, r²SCAN single point, 24 runs (79 atoms, spin-polarised): from 24 s (8 k-points) to 72 s (16 k-points) on 16 vCPUs, summing to 17 min.", "Our DFT code, r²SCAN single point, 2 runs (20 atoms): 7 s (32 k-points) and 8 s (64 k-points) on 4 vCPUs (AMD EPYC).", "Together these used 11 vCPU-hours.", "Its runs, timed or not, include those on the perfect crystal, but not any shared ones behind its element's energy."]}}